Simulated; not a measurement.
{"formula": "ZnAl2Te4", "space_group": "I-4", "property": "point defect", "of": {"defect": "Li on Zn's site"}, "method": {"name": "HSE06 supercell at one k-point, with the atoms held where r²SCAN+rVV10 left them after a search in PBEsol, and corrected for its size", "program": "VASP 6.6.1, with our DFT code for the band gap and the permittivities, and pydefect 0.10.1 for the correction", "known_error": "Only two deep acceptors' levels were checked, which were 0.06 and 0.13 eV deeper than measured."}, "notes": ["Charges from +1 to −1 were calculated, in a supercell of 56 atoms whose images lie 12.0 Å apart. There, at one mean-value k-point, away from Γ, VASP relaxed eight defect structures with PBEsol, and then, with r²SCAN+rVV10, the best at each charge that the defect held. A relaxation stops, often at its first step in the second functional, once it is predicted to gain under 4 meV more in the first or 8 meV in the second, and that gain is counted. One that runs out of steps may have up to 50 meV left. The size correction (after Kumagai and Oba) uses a static permittivity of 9.6 to 9.8 by axis.", "Only the nearest neighbours are listed, so longer bonds may be left out.", "The remaining notes are on the crystal's structure and ground state.", "The gap in r²SCAN+rVV10 is typically 20 to 30% too narrow, by our tests.", "With spin–orbit coupling a gap in r²SCAN+rVV10 is usually too narrow, so it needn't be nearer the real one than the gap without."], "caution": "Some of these results are doubtful; see the notes after them.", "structure": {"cell": {"a": 6, "c": 11.829}, "sites": [["Zn", "2a", 0, 0, 0], ["Al", "2b", 0, 0, 0.5], ["Al", "2c", 0, 0.5, 0.25], ["Te", "8g", 0.2349, 0.2617, 0.6328]], "relaxed_in": "r²SCAN+rVV10", "starting_structure": "a calculated one from the Materials Project"}, "values": {"host_band_gap_eV": 2.44, "stable_charges": [0, -1], "transition_levels": [{"charges": "0/-1", "above_valence_band_eV": 0.09, "below_conduction_band_eV": 2.35, "kind": "shallow acceptor"}]}, "ground_state": {"method": "r²SCAN+rVV10", "program": "our DFT code", "energy_above_hull_meV_per_atom": 0, "magnetic_order": "none"}, "notes_on_the_results": {"notes": ["VASP then ran HSE06 on two of the defect's structures and on the perfect cell, with the atoms held. Those are the states that were stable in r²SCAN or might become so, and the hybrid hasn't tested any other charge. The valence-band top is the perfect cell's highest level, moved by r²SCAN's step from its k-point to the true top, and the gap of 2.4 eV is HSE06's by our DFT code. These values leave out spin–orbit coupling, which narrows the ground state's gap by 0.27 eV.", "As the Fermi level rises through the gap, the defect's charge goes from 0 to −1. (0/−1) is shallow: no deeper state of its hole was found, and a hydrogen-like model with a calculated band mass of 0.61 free-electron masses binds it by roughly 0.089 eV. No positive state was found to be stable in the gap.", "Counting from the valence-band top, the study from r²SCAN+rVV10's energies, in the same gap, has (0/−1) shallow, about 0.089 eV from the valence-band top by a hydrogen-like model.", "At a charge of −1, it has 4 Te at 2.71 Å, where Zn had 4 Te at 2.65 Å.", "In HSE06 some of the charge is in a band at a charge of 0, so that state is left out.", "These further numbers aren't settled. A state at a charge of 0 isn't counted, since some of the charge is in a band. If it is counted, then by HSE06's own states, at 0 and −1, (0/−1) lies 0.15 eV above the valence-band top. The energy of so spread a hole depends on the cell. At its one k-point, the perfect crystal's highest filled level lies 0.11 eV below the valence-band top, and the hole gains up to 0.08 eV by exchange with itself.", "A shallow level's depth isn't the hybrid's own, since the model takes its mass and permittivity from the study in r²SCAN. HSE06 often makes so wide a gap too narrow, by a few tenths of an eV or, in the widest, by over 2 eV, so levels may lie further from one edge or both than is given, and one just inside the true gap may be missed."]}, "run_times": {"this_property": ["Our DFT code, r²SCAN single point, 2 runs (7 atoms): 8 s (4×4×4 k-mesh) and 13 s (200 k-points) on 4 vCPUs (AMD EPYC).", "Our DFT code, r²SCAN single point with band energies, 3 runs (7 atoms): from 8 s (5×5×5 k-mesh, bands at 4 k-points) to 15 s (4×4×4 k-mesh, bands at 62 k-points) on 4 vCPUs (AMD EPYC), summing to 37 s.", "Our DFT code, HSE06 single point with band energies (7 atoms, 4×4×4 k-mesh, bands at 2 k-points): 48 s on 16 vCPUs (AMD EPYC).", "Our DFT code, r²SCAN DFPT Γ-point phonons, permittivity and Born charges with their ground state (7 atoms, 75 k-points, 7×7×7 k-mesh for the density and further k-points of its own for the field's response): 44 s on 16 vCPUs (AMD EPYC).", "pydefect, finite-size charge corrections, 8 runs: 2 to 3 s each on 4 vCPUs, summing to 22 s.", "Its runs, timed or not, include those on the perfect crystal, and the semilocal search for the defect's structures."]}}